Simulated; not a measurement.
{"formula": "C10H10ClNO3", "space_group": "P2_1", "property": "band gap", "method": {"name": "HSE06, without phonons or spin–orbit coupling, but for the values that name the coupling", "program": "dft", "known_error": "In our tests on crystals of molecules or rare-gas atoms, HSE06's gap was 2 to 4.6 eV narrower than our G₀W₀'s and 3.8 narrower than one measured band gap, though 0.3 above one edge of absorption."}, "notes": ["HSE06's band edges were sought on its k-mesh, at points where the ground state's bands lie at or near their edges, and where its own levels pointed to a narrower gap. So a place that symmetry doesn't fix is usually taken from those bands, and is only rough.", "Coordinates of k are in the reciprocal axes of the conventional cell."], "structure": {"cell": {"a": 5.64, "b": 7.976, "c": 10.364, "beta": 89.81}, "sites": [["C", "2a", -0.0031, -0.0058, 0.4316], ["C", "2a", 0.0676, 0.2817, 0.8528], ["C", "2a", 0.0562, 0.0791, 0.3185], ["C", "2a", 0.1467, 0, 0.5375], ["C", "2a", 0.1632, 0.7174, 0.8536], ["C", "2a", 0.2327, 0.4303, 0.8299], ["C", "2a", 0.2699, 0.1666, 0.3098], ["C", "2a", 0.3419, 0.4983, 0.9549], ["C", "2a", 0.3573, 0.0895, 0.5282], ["C", "2a", 0.4212, 0.1718, 0.4151], ["H", "2a", -0.0248, 0.7209, 0.239], ["H", "2a", 0.0983, 0.8298, 0.1055], ["H", "2a", 0.0975, 0.9387, 0.627], ["H", "2a", 0.1689, 0.426, 0.5612], ["H", "2a", 0.1635, 0.0556, 0.9025], ["H", "2a", 0.2425, 0.458, 0.0399], ["H", "2a", 0.316, 0.2305, 0.221], ["H", "2a", 0.3716, 0.3978, 0.7603], ["H", "2a", 0.413, 0.7397, 0.59], ["H", "2a", 0.4718, 0.968, 0.0345], ["O", "2a", 0.0975, 0.8611, 0.8334], ["O", "2a", 0.1766, 0.1682, 0.9387], ["O", "2a", 0.3216, 0.6791, 0.9447], ["N", "2a", 0.1008, 0.5778, 0.7868], ["Cl", "2a", 0.4555, 0.6005, 0.3388]], "relaxed_in": "r²SCAN+rVV10", "starting_structure": "a measured one from the Crystallography Open Database"}, "values": {"band_gap_eV": 4.54, "gap_type": "indirect, but nearly direct", "valence_top_at": "zone-boundary point k = (0.5, 0, 0.5)", "conduction_bottom_at": "near k = (0.43, 0, −0.14)", "least_direct_gap_eV": 4.56, "least_direct_gap_at": "near k = (0.44, 0, −0.47)", "band_gap_with_spin_orbit_eV": 4.54}, "ground_state": {"method": "r²SCAN+rVV10", "program": "dft", "energy_above_hull_meV_per_atom": 261, "band_gap_eV": 3.66, "magnetic_order": "none"}, "notes_on_the_results": {"notes": ["At their nearest, the two edges' k-points lie 0.23 Å⁻¹ apart.", "Spin–orbit coupling doesn't change the gap in r²SCAN on this structure, and so is taken not to change HSE06's.", "The remaining notes are on the crystal's structure and ground state.", "Its volume ends 8% smaller than in the measured structure from which it began. The calculation leaves out thermal and zero-point expansion."]}, "run_times": {"this_property": ["HSE06 single point with band energies (50 atoms, 18 k-points, bands at 8 k-points): 37 s on 16 vCPUs (AMD EPYC).", "r²SCAN single point, 2 runs (50 atoms): 8 s (24 k-points) and 17 s (90 k-points) on 16 vCPUs.", "r²SCAN single point with band energies, 4 runs (50 atoms, 24 k-points): from 13 s (bands at 10 k-points) to 64 s (bands at 74 k-points) on 16 vCPUs, summing to 1.9 min.", "r²SCAN+SOC single point with band energies (50 atoms, 24 k-points, with a search for the band edges over many further k-points): 1.8 min on 16 vCPUs (AMD EPYC).", "Together these used 77 vCPU-minutes.", "Of these, the runs added for a study of the band edges with spin–orbit coupling (methods run: r²SCAN, r²SCAN+SOC) used 67 vCPU-minutes.", "A calculation may also rest on runs that weren't added for it."]}}